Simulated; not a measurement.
{"property": "core-level binding energies and their shifts (XPS)", "surface": "bare cubic TaN(100), distorted", "species": "H2S (hydrogen sulfide), adsorbed whole. Its S is bonded to 1 Ta of the surface.", "series": ["Core levels after adsorption of the hydrides of Si, P, S and Cl on bare cubic TaN(100), distorted, changing the element", "Core levels after adsorption of the hydrides of group 16 on bare cubic TaN(100), distorted, changing the element", "Core levels after adsorption of H2S and the thiols, RSH, on bare cubic TaN(100), distorted, changing the group R", "Core levels after adsorption of H2S on the bare (100) faces of cubic nitrides and carbides, changing the compound"], "slab": "The slab was cut from the bulk crystal, with 3 atomic layers. The lowest is held at the bulk's places. The best arrangements from annealing with the learned potential PET-MAD-S were at most 0.01 eV lower in DFT. Here its cell has 48 Ta, 48 N, S and 2 H in all, on 1.54 nm², which makes 0.65 of the added species per nm². Real cubic TaN has vacancies. This perfect, thin slab distorts, which lifts one top N in four and lowers the energy by about 0.17 eV for each top Ta. That pattern is this cell's, not a measured one, and an adsorbate can change it. The clean face is metastable, as a rearranged form of a slab of 64 atoms lies about 0.9 eV lower in r²SCAN+rVV10.", "definition": "A binding energy is the energy that takes one electron out of that atom's core shell, with the other electrons relaxed and the nuclei held, as in the main line of an X-ray photoelectron spectrum (XPS). It counts from the Fermi level. For a shift from a gas, the clean face's work function is added. A shift is this line less the other, so that a positive one is a higher binding energy. Its initial-state part is the change in the depth of the shell's Kohn–Sham level without a hole, and its final-state part is the rest, which is negative where the hole is better screened. Satellites, multiplets and vibrations are left out.", "method": "Plane-wave PAW DFT in VASP 6.6.1, in r²SCAN, RPBE and PBEsol, all on that one structure, with a cutoff of 450 eV, real-space projectors, Gaussian smearing of 0.15 eV, a Γ-centred 3×3 mesh, and the Coulomb kernel cut off across the vacuum. The PAW files are Ta_pv, N_GW, S_GW and H. Each energy is the difference of two self-consistent total energies, with and without the hole (ΔSCF). The hole is spherical and has no spin, and the rest of the core is frozen. The runs have no spin. The electron goes to the Fermi level. Our own classical correction, for a charge and its mirror image with the calculated dipole, takes out the repulsion of the hole's periodic images. Charges are Bader's, from critic2, and count the hole's own. They're only a rough guide to a shift, since a hole makes its atom's basin swell, and the border between two atoms of one element moves easily. So a species' gain of Bader electrons overstates what the hole draws from the slab, most of all where its atom is bonded to the surface. A bond here is a distance within about 0.4 Å of the sum of two covalent radii.", "scale": "The calculation gives only differences, so each functional is made to match one measured line of each element, which no shift depends on: S 2p3/2 at 170.2 eV in H2S gas (as given by Jolly, 1980); Ta 4f7/2 at 21.6 eV from the Fermi level in tantalum (as given by the X-Ray Data Booklet); N 1s at 405.52 eV in NH3 gas (as given by Jana and Herbert, 2023).", "known_errors": "Our lab check was on faces of metals, clean and with atoms or small molecules. r²SCAN missed 19 measured shifts of the substrate's own top atoms by 0.07 eV on average, or 20% of their mean size (RPBE by 0.06 eV and PBEsol by 0.06 eV), and by 0.1 at most, and had the right sign in 15 of the 15 of 0.2 eV or more. It missed 34 binding energies by 0.20 eV on average, or 0.05% (RPBE by 0.26 eV and PBEsol by 0.27 eV), and by 0.7 at most. In a change of those from one species or surface to another it missed by 0.29 eV, or 23% of the changes' mean size. That met our own marks. It had no case like this one, with such a species on this sort of substrate, so these values' errors may be larger. The scale of Ta is set in a metallic crystal, and carries over to other materials less well. On such scales r²SCAN's binding energies of gases were off from measurements by -0.1 to +0.1 eV for Sn, -1.2 to -0.3 eV for Ti, -1.1 to -0.3 eV for Cr, +0.3 to +0.4 eV for Fe and +0.2 to +0.9 eV for Co (at most 0.3%), and no other element was tested. A distance between such a line and another element's has that error too, and shifts between like compounds should be surer. On the molecules by which we chose the PAW files, r²SCAN's shifts differed on average from those of all-electron PySCF, whose whole core relaxes, by 0.29 eV for S (6%; 6 molecules; 0.05 eV in the final-state part alone), 0.19 eV for Ta (6%; 3 molecules; 0.07 eV in the final-state part alone) and 0.04 eV for N (1%; 8 molecules; 0.02 eV in the final-state part alone). In tests on Al, Cu or Ru, a line moved by 0.02 eV on average and 0.07 at most with the holes twice as far apart, at the same coverage (6 holes, in PBEsol); by 0.01 eV on average and 0.02 at most with a finer k-mesh (6 holes, in PBEsol); by 0.04 eV on average and 0.14 at most with a cutoff of 600 eV and exact projectors (6 holes, in r²SCAN). At the top of a tall species the holes' distance moved one by 0.11 eV. No thicker slab of a metal was tested. No shift of a surface species from a free molecule was checked against measurements, and such a one also has the error of the face's vacuum level. The lines are for this coverage, and include the field of the species in the other cells. In three PBEsol tests outside metals, a quarter of the coverage moved a line by 0.14 to 0.37 eV, or 14 to 27% of the species' change to the vacuum level. A line also depends on its structure: bonds 0.02 Å shorter moved one molecule's Hf 4f by 0.22 eV.", "substrate": {"about": "Its own lines are of a hole in a supercell of 128 atoms of the bulk crystal, at the slab's calculated lattice. The scales' crystals have lattices of their own, so even a pure metal's line can differ a little from the one that sets its scale.", "doubt": "Ta's levels in the clean slab's middle lie 0.8 eV higher than the bulk's, from the Fermi level in r²SCAN. So the slab is probably too thin, or too distorted, and its lines and shifts may be off by as much.", "binding_energy_eV": {"Ta 4f7/2": {"r²SCAN": 24.02, "RPBE": 23.92, "PBEsol": 23.89}, "N 1s": {"r²SCAN": 398.42, "RPBE": 398.45, "PBEsol": 398.64}}, "clean_face's_work_function_eV": {"r²SCAN": 3.28, "RPBE": 3.18, "PBEsol": 3.49}, "work_function_with_the_species_in_r²SCAN_eV": 3.02}, "lines": [{"line": "S 2p3/2", "atom": "S1", "which_is": "S in H2S, bonded to 2 H, and to Ta of the surface", "atoms_like_it_with_itself": 1, "bond_lengths_ang": {"H": [1.35, 1.35], "surface Ta": [2.63]}, "height_over_the_clean_face's_outermost_heavy_atom_ang": 2.0, "binding_energy_eV": {"r²SCAN": 164.49, "RPBE": 164.39, "PBEsol": 164.41}, "shifts": [{"from": "free H2S's S bonded to 2 H", "eV": {"r²SCAN": -2.43, "RPBE": -2.63, "PBEsol": -2.31}, "initial-state_part_in_r²SCAN_eV": 1.45, "final-state_part_in_r²SCAN_eV": -3.88}], "in_r²SCAN": {"bader_charge_without_and_with_the_hole_e": [-0.04, -0.25], "species'_gain_of_bader_electrons_with_the_hole": 0.93, "correction_for_the_hole's_images_already_included_eV": 0.0}}, {"line": "Ta 4f7/2", "atom": "Ta2", "which_is": "surface Ta bonded to 5 N, and to S of the species", "atoms_like_it_with_itself": 1, "bond_lengths_ang": {"N": [2.2, 2.22, 2.23, 2.26, 2.27], "species S": [2.63]}, "height_over_the_clean_face's_outermost_heavy_atom_ang": -0.7, "binding_energy_eV": {"r²SCAN": 23.88, "RPBE": 23.75, "PBEsol": 23.73}, "shifts": [{"from": "the substrate's own line", "eV": {"r²SCAN": -0.14, "RPBE": -0.16, "PBEsol": -0.16}, "initial-state_part_in_r²SCAN_eV": -0.25, "final-state_part_in_r²SCAN_eV": 0.11}], "in_r²SCAN": {"bader_charge_without_and_with_the_hole_e": [1.81, 1.31], "correction_for_the_hole's_images_already_included_eV": 0.0}}], "agreement_of_the_functionals": {"shifts_whose_sign_they_agree_on": 2, "shifts_whose_sign_they_disagree_on": 0, "their_mean_span": "0.17 eV, or 14% of the shifts' mean size"}, "clean_face's_top_atoms'_binding_energies_in_r²SCAN_eV": ["Ta bonded to 5 N, 0.7 Å deep: 23.85"], "structure": {"about": "In Å, with z along the outward normal. The atoms with lines are numbered, and the rest of the species and the slab's nearest atoms follow.", "cell_ang": [[12.409, 0.0, 0.0], [0.0, 12.409, 0.0], [0.0, 0.0, 18.0]], "atoms": ["S1 0.00 0.00 0.00", "Ta2 0.27 0.12 -2.61", "H 0.18 -1.33 0.19", "H 1.27 0.29 0.37", "N 1.75 1.67 -2.10", "N 0.23 0.31 -4.82", "N 1.82 -1.47 -2.34", "N -1.32 -1.48 -2.49", "N -1.38 1.67 -2.53", "Ta 1.61 -1.44 -4.66", "Ta -1.12 -1.41 -4.70", "Ta 3.22 0.21 -2.64", "Ta 1.88 1.66 -4.61", "Ta 0.33 3.18 -2.66", "Ta -1.53 1.64 -4.71", "Ta 0.34 -3.11 -2.65", "Ta -3.02 0.03 -2.66"]}, "run_times": ["the ground state of a slab in VASP, in PBEsol and then RPBE and then r²SCAN (99 atoms): 2,024 s on 16 vCPUs (AMD EPYC).", "a core hole of a slab in VASP, in PBEsol and then RPBE and then r²SCAN, 2 runs (99 atoms): 2,102 to 2,243 s each on 16 vCPUs (AMD EPYC, Intel Xeon)."]}